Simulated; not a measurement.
{"fragment": "SiHI2", "formula": "SiHI2", "covered_by": "CH*, 8 in the cell, or 6.4 a nm²", "face": "tetragonal WSi₂(112)", "about": "Part of a network of reactions for the thermal atomic layer deposition of WSi2 on itself. The slab was cut from the crystal at rev-vdW-DF2's lattice (a = 3.226, c = 7.858 Å), and is 8.4 Å thick, with its lowest 57% of atoms held and Si outermost. In rev-vdW-DF2 it had the lowest surface energy of 19 endings of 9 low-index faces that aren't polar, each in its smallest cell, at chemical potentials midway between those of the film's equilibria with its two neighbouring solids. In rev-vdW-DF2's tests of this slab with Cl, CO and an adatom, a finer k-mesh than the energies' moved an energy of adsorption by up to 0.005 eV (0.3%), a wider cell (where the site was the same) by 0.04 eV (2.4%), and more held layers by 0.09 eV (5.5%), where the percentages are of those energies' mean size. Its outer atoms shift off their symmetric places, in patterns that lie within 0.02 eV a cell of one another. The film is taken to be this form of the crystal, though it may grow in another, or be amorphous.", "method": "Plane-wave PAW DFT in our DFT code. rev-vdW-DF2 made the structures and vibrations, from starts that learned potentials proposed, and r²SCAN+rVV10, optB88-vdW and RPBE are single points on those structures. optB88-vdW is close kin to rev-vdW-DF2, so their agreement shows little. RPBE has no dispersion, so it binds large fragments too weakly, to the slab and to each other. A star marks what is adsorbed. Energies are electronic, with no zero-point energy unless they say so. PET-MAD ran with D3 dispersion. The slab is W24Si60, with its lowest 48 atoms held, in a cell of 1.24 nm² by 25 Å, with a dipole correction. Its k-mesh is 2×2 shifted for structures and 3×3 for energies, which are extrapolated from a Gaussian smearing of 0.2 eV. Each energy had a search for lower electronic states. rev-vdW-DF2's also tested for a magnet, and the other methods have spin only where it found one. In a bond or a structure the slab's atoms are marked (s) and the layer's (l), and z is from the slab's highest atom under the layer alone. Atoms count as bonded within 1.22 times the sum of their covalent radii plus 0.1 Å, and hollows of different stacking aren't told apart. Wavenumbers are with the slab held still, so by the reduced mass the stretch of a bond to one of its atoms is too low, by up to about half where that atom is much the lighter. The layer is held still too, so the stretch of a heavy atom's bond to one of its light atoms can be several times too low. The layer's copies are spectators, and whatever the equation names is added to them. Every structure has that same count, which stay whole on the slab but are arranged anew, and its energy is taken against the layer alone, as its own search arranged it, which needn't be the lowest way. What is added can squeeze the spectators into the rest of a small cell, which can cost more than on a wide face at this coverage. Only a metal atom that is added, bare or in a complex, may bond to spectators, and not if one of its ligands is their like. Any other bond to one counts as another species, and so as another step. Whether such a layer would form, or last at a process's temperature, isn't tested here.", "the_layer_alone_in_rev-vdW-DF2": {"copies_by_their_bonds": {"C to 2 Si and 1 W": 6, "C to 3 Si": 2}, "it_rebuilds_the_face": "It moves atoms of the slab by up to about 0.9 Å."}, "known_errors": ["Against 9 binding energies of H, O and small molecules on Ru, Rh and Ir, derived from measurements, the mean absolute error was 0.33 eV (29% of the mean size) in rev-vdW-DF2, 0.49 (43%) in r²SCAN+rVV10, 0.33 (29%) in optB88-vdW and 0.29 (25%) in RPBE. In rev-vdW-DF2, all of them were too strong. RPBE's error is mostly that of NH₃ and two alkanes, which it binds too weakly or not at all. In rev-vdW-DF2, 7 differences between them of over 0.2 eV (0.61 on average) were 25% off, and 100% had the right sign. So rev-vdW-DF2 missed our pass mark (0.2 eV and 25%, with differences under 50% off and 85% right in sign). Trends between faces are barely tested. No measured case had a halogen, a precursor or a large ligand, or was on Mo or a compound.", "That check is of clean faces. Among spectators only two values were checked, water's binding among O on Ru and CO's barrier to burning among O on Rh (with 0.44 of a layer, against the measured 0.5), and the mean absolute error was 0.18 eV (20% of the mean size) in rev-vdW-DF2, 0.33 (37%) in r²SCAN+rVV10, 0.18 (21%) in optB88-vdW and 0.27 (30%) in RPBE. These are too few for a pass.", "A lower arrangement may exist. A fragment that is no step's reactant has seldom had such a start.", "Of 161 random states and tops on covered faces, a search twice as long from another seed found one lower by over 0.1 eV for 29 (18%), by 1.12 eV at most, and only a higher one for 25. It found one for 1 of the 2 that had none.", "In 14 random cases with no spin in the narrower cells, VASP's r²SCAN+rVV10 gave the saddles' heights over their two ends within 0.008 eV of this program's on average (1.0% of their mean size), and 0.04 eV at worst."], "search": "The learned potential PET-MAD relaxed 124 starts, and then 64 changes to the lowest. Some were set aside, as it broke up (22 starts); two spectators came within bonding distance (9 starts); it bonded to a spectator (3 starts); one of the slab's atoms left its site (1 start). Another learned potential relaxed the lowest again. DFT relaxed 5 of the proposed structures.", "reaction": "2 HI(g) + SiH4(g) → SiHI2* + 2.5 H2(g)", "its_energy_eV": {"covered": {"rev-vdW-DF2": -2.4, "r²SCAN+rVV10": -2.34, "optB88-vdW": -2.61, "RPBE": -1.39, "range": "1.22 eV, 56% of their mean size (0.27 eV without RPBE)", "signs": "agree"}, "clean": {"rev-vdW-DF2": -2.7, "r²SCAN+rVV10": -2.84, "optB88-vdW": -2.8, "RPBE": -1.79}}, "rise_from_the_clean_face_eV": {"rev-vdW-DF2": 0.31, "r²SCAN+rVV10": 0.5, "optB88-vdW": 0.19, "RPBE": 0.41, "range": "0.31 eV, 88% of their mean size (0.31 eV without RPBE)", "signs": "agree"}, "in_rev-vdW-DF2": {"bonded": "Si to 1 Si", "bonded_on_the_clean_face": "Si to 1 Si", "bonds_to_the_slab_Å": {"Si2–Si(s)": [2.39]}, "own_bonds_Å": {"I1–Si2": 2.53, "Si2–H3": 1.5, "Si2–I4": 2.49}, "bader_charge_e": -0.24, "bader_charges_e": {"I1": -0.44, "Si2": 1.3, "H3": -0.62, "I4": -0.48}, "work_function_eV": {"the_layer_alone": 3.92, "with_it": 4.38}, "wavenumbers_cm-1": "15 29 35 49 63 89 224 319 354 635 718 2115", "to_the_nearest_spectators_Å": ["Si2–H(l) 2.82", "I4–H(l) 3.21", "I4–H(l) 3.23"], "structure_Å": "I1 0.00 0.00 2.89; Si2 1.87 1.53 2.14; H3 1.60 2.78 2.92; I4 3.99 0.72 3.15; Si(s) 1.91 1.74 -0.24; H(l) -0.07 3.50 1.57; H(l) 6.53 1.25 1.25; H(l) 4.44 3.31 1.26"}, "doubts": ["Some of these results are doubtful; see the notes after them."], "notes_on_the_results": {"doubts": ["SiHI2*, with the layer, moves an atom of the slab by about 1.51 Å, so it doesn't simply lie on the face as that was cut.", "In rev-vdW-DF2 2 of 5 starts of SiHI2* on the clean face didn't stay as they were. The lowest of those became SiI2* + H*, 0.41 eV below the given state, which may be short-lived."]}, "run_times": ["a search for a fragment's layers with the learned potential PET-MAD (120 atoms): 2,412 s on 16 vCPUs (AMD EPYC).", "anneals by molecular dynamics, and relaxations with a learned potential, and not DFT (100 atoms): 102 s on one shared H100.", "relaxations with a learned potential, and not DFT, 2 runs (100 to 104 atoms): 1 s each on one shared H100.", "rev-vdW-DF2 relaxation of a slab in our DFT code, 10 runs (100 to 104 atoms): 61 to 313 s each on 16 vCPUs (AMD EPYC, Intel Xeon).", "rev-vdW-DF2 single point on a slab in our DFT code, with a search for lower electronic states, 4 runs (100 to 104 atoms): 22 to 840 s each on 16 vCPUs (AMD EPYC, Intel Xeon).", "a search for a fragment's poses with the learned potential PET-MAD (88 atoms): 400 s on 16 vCPUs (Intel Xeon).", "a search for a fragment's poses among spectators with the learned potential PET-MAD (104 atoms): 707 s on 16 vCPUs (Intel Xeon).", "r²SCAN+rVV10 single point on a slab in our DFT code, with a search for lower electronic states, 2 runs (100 to 104 atoms): 110 to 166 s each on 16 vCPUs (AMD EPYC).", "optB88-vdW single point on a slab in our DFT code, with a search for lower electronic states, 2 runs (100 to 104 atoms): 63 to 65 s each on 16 vCPUs (AMD EPYC, Intel Xeon).", "RPBE single point on a slab in our DFT code, with a search for lower electronic states, 2 runs (100 to 104 atoms): 39 to 58 s each on 16 vCPUs (AMD EPYC).", "rev-vdW-DF2 force constants of an adsorbate by finite differences in our DFT code (104 atoms): 610 s on 16 vCPUs (Intel Xeon)."]}